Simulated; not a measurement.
{"formula": "NbVCr", "space_group": "Imma", "property": "relaxed structure and formation energy", "method": {"name": "r²SCAN", "program": "dft", "known_error": "On magnetic metals in our tests, it missed measured formation enthalpies by 0.08 eV per atom and volumes by 2% on average. Its competing phases and elements may have used any of our builds. Put on one zero, their energies agreed within 0.13 meV per atom in nine of ten, but about one magnetic run in fifty ended in another state."}, "notes": ["A learned potential took the relaxation's first steps, and DFT finished it. No distortion of lower symmetry was looked for, except any that an order of spins or orbitals brings, so the crystal may be unstable against one.", "The hull is built from a list of measured and predicted phases of these elements, in the same method. Most of those were relaxed by a learned potential and then loosely by DFT, which in a few left the potential's cell as it was.", "In our tests the cohesive energies of 22 transition metals missed by 0.4 eV per atom on average, and a compound carries its elements' errors in proportion.", "The states at the Fermi level are averaged over about 0.1 eV.", "The formation energy is relative to bcc Nb, bcc V and antiferromagnetic bcc Cr.", "Our list of phases has no other structure of this formula, so none was compared.", "The relaxed crystal is itself among the listed phases, one from the Materials Project.", "r²SCAN puts the magnetic metals Cr, Fe and Co too low in energy beside many of their compounds, so one that has been made can seem unstable, most of all where that element is among its competing phases. In our tests, the formation energies of CoSb, Co₂P, Zr₂Co, HfCo₂, FeGe, FeSi and Cr₃Si lay about 0.1 to 0.2 eV per atom above measured ones, but those of Pt's alloys with Cr or Fe (CrPt₃, FePt, FePt₃ and Fe₃Pt) lay about as far below."], "caution": "Some of these results are doubtful; see the notes after them.", "values": {"formation_energy_eV_per_atom": -0.011, "energy_above_hull_meV_per_atom": 23, "cohesive_energy_eV_per_atom": 4.87, "band_gap_eV": 0.0, "states_at_fermi_level_per_eV_per_atom": 0.45, "unenhanced_sommerfeld_coefficient_mJ_per_K2_per_mol_of_atoms": 1.05, "density_g_per_cm3": 7.51, "volume_Å3_per_atom": 14.44, "magnetic_order": "antiferromagnetic", "kind_of_order_is_decided_in_this_method": false, "net_moment_μB_per_formula_unit": 0.0, "dimensions_of_bonding": 3, "is_polar": false, "nearest_neighbours_Å": {"Cr–Cr": 2.46, "V–Cr": 2.48, "Nb–Cr": 2.89}, "neighbours": {"Nb": "6 Cr (2 at 2.89 and 4 at 2.94 Å), 6 V (4 at 2.89 and 2 at 2.92 Å) and 4 Nb (2 at 3.03 and 2 at 3.06 Å)", "V": "4 Cr at 2.48 Å, 2 V at 2.52 Å and 6 Nb (4 at 2.89 and 2 at 2.92 Å) [icosahedron]", "Cr": "2 Cr at 2.46 Å, 4 V at 2.48 Å and 6 Nb (2 at 2.89 and 4 at 2.94 Å) [icosahedron]"}, "lowest_mixture_of_other_formulas": [{"formula": "Nb2V3Cr", "space_group": "R-3m", "share_of_atoms": 0.667, "formation_energy_eV_per_atom": -0.051, "structure_is_from": "Alexandria"}, {"formula": "Cr", "share_of_atoms": 0.222}, {"formula": "Nb", "share_of_atoms": 0.111}], "energy_above_that_mixture_meV_per_atom": 23}, "structure": {"cell": {"a": 4.914, "b": 5.039, "c": 6.996}, "sites": [["Nb", "4e", 0, 0.25, 0.6238], ["V", "4a", 0, 0, 0], ["Cr", "4c", 0.25, 0.25, 0.25]], "relaxed_in": "r²SCAN", "before_relaxation": {"source": "a calculated one from the Materials Project", "space_group": "Imma", "cell": {"a": 4.925, "b": 5.041, "c": 7.015}, "sites": [["Nb", "4e", 0, 0.25, 0.6237], ["V", "4a", 0, 0, 0], ["Cr", "4c", 0.25, 0.25, 0.25]]}}, "notes_on_the_results": {"notes": ["The magnetic order is undecided, since the lowest states are too close to rank with confidence. DFT often gives a metal weak moments that the real one lacks, so this one's may not be real."]}, "run_times": {"relaxation_and_ground_state": ["The learned potential PET-OMat, first guess at the structure, which DFT may not use (6 atoms): 7 s on 4 vCPUs (AMD EPYC).", "r²SCAN single point, 19 runs: from 5 s (6 atoms, 5×5×5 k-mesh, spin-polarised) to 4.0 min (6 atoms, 10×10×10 k-mesh, spin-polarised) on 4 vCPUs, summing to 15 min.", "r²SCAN relaxation, 3 runs (6 atoms): from 47 s (432 k-points, 5 steps) to 50 s (384 k-points, spin-polarised, 8 steps) on 4 vCPUs (AMD EPYC), summing to 2.4 min.", "r²SCAN relaxation, 2 runs (12 atoms, 200 k-points, spin-polarised): 24 s (7 steps) and 26 s (8 steps) on 16 vCPUs (AMD EPYC).", "r²SCAN single point, 3 runs (spin-polarised, light settings): from 25 s (6 atoms, 384 k-points) to 56 s (12 atoms, 192 k-points) on 4 vCPUs, summing to 2.1 min.", "r²SCAN single point with band energies (6 atoms, 10×10×10 k-mesh, bands at 642 k-points, spin-polarised): 4 s on one H100 GPU.", "Together these used 91 vCPU-minutes and 4 s of an H100."]}}